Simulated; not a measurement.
{"formula": "KNpCl6", "space_group": "P-31c", "property": "effective masses", "method": {"name": "r²SCAN+rVV10 without spin–orbit coupling or phonons, as the bare bands' conductivity masses, averaged over each edge's carriers at 300 K", "program": "The DFT code and BoltzTraP2 26.3.1"}, "notes": ["A carrier's mass is the harmonic mean over directions.", "The distance to the next band is the least at one k-point, among the states within 0.1 eV of the edge.", "The moments are held in their order, which a real crystal may have lost at 300 K. Another order, even of nearly the same energy, can halve or double a heavy mass.", "Values are capped at 50 mₑ. A heavier mass is only rough, and the interpolation's noise can make it far too light.", "In reality an actinide's 5f bands are much changed by spin–orbit coupling and by correlation, which are left out, so the figures for any edge that is made of them are only a rough guide.", "Coordinates of k are in the reciprocal axes of the conventional cell.", "The remaining notes are on the crystal's structure and ground state.", "A partly filled 5f shell has several states in r²SCAN, and a calculation can end in one that is up to 0.1 eV per atom above the lowest, with another gap and another ranking of the magnetic orders.", "The ground state's moments on neptunium are the spins alone, without the orbital moments that spin–orbit coupling brings. The real moments on neptunium, and their order, may be quite different, or they may vanish.", "r²SCAN puts the filled 5f levels of neptunium too high and the empty ones too low, so the real gap may be much wider than r²SCAN's, as it was by 1.5 to 2 eV in our tests of three dioxides.", "The ground state's two gaps alone don't show whether spin–orbit coupling has inverted the bands.", "With spin–orbit coupling a gap in r²SCAN+rVV10 is usually too narrow, unless the bands are inverted, so it needn't be nearer the real one than the gap without.", "r²SCAN+rVV10 can choose the wrong magnetic order, or give one to a crystal that really has none."], "caution": "Some of these results are doubtful; see the notes after them.", "values": {"electron_mass_mₑ": 8.7, "electron_masses_by_direction_mₑ": {"in the ab plane": 5.8, "along c": "over 50"}, "electron_density_of_states_mass_mₑ": 12, "effective_density_of_conduction_states_at_300_K_per_cm3": 1.1e+21, "conduction_bottom_at": "L", "distance_to_the_next_conduction_band_of_its_spin_eV": 0.0, "hole_mass_mₑ": 34, "hole_masses_by_direction_mₑ": {"in the ab plane": 23, "along c": "over 50"}, "hole_density_of_states_mass_mₑ": 16, "effective_density_of_valence_states_at_300_K_per_cm3": 1.6e+21, "valence_top_at": "near k = (0.67, −0.33, 0.12)", "distance_to_the_next_valence_band_of_its_spin_eV": 0.3}, "structure": {"cell": {"a": 6.715, "c": 12.606}, "sites": [["K", "2c", "1/3", "2/3", 0.25], ["Np", "2b", 0, 0, 0], ["Cl", "12i", 0.0573, 0.33, 0.6159]], "relaxed_in": "r²SCAN+rVV10", "starting_structure": "a calculated one from the Alexandria database"}, "ground_state": {"method": "r²SCAN+rVV10", "program": "dft", "energy_above_hull_meV_per_atom": 21, "magnetic_order": "antiferromagnetic", "kind_of_order_is_decided_in_this_method": false}, "notes_on_the_results": {"notes": ["Spin–orbit coupling, which is left out, takes much of r²SCAN+rVV10's gap, so the real masses may be far from these, and even several times lighter.", "Electrons, whose edge lies at L: 5.79 mₑ in the ab plane and 32000 along c, with a harmonic mean of 8.69. Their density-of-states mass, with all bands and valleys, is 12.1 mₑ. At the edge's own wavevector, the next band of its spin lies 0.14 eV higher. Among the states within 0.1 eV of the edge, that vertical distance falls to zero.", "Holes, whose edge lies at a point near k = (0.67, −0.33, 0.12): 22.9 mₑ in the ab plane and 82000 along c, with a harmonic mean of 34.4. Their density-of-states mass, with all bands and valleys, is 16.1 mₑ. At the edge's own wavevector, the next band of its spin lies 0.35 eV lower. Among the states within 0.1 eV of the edge, that vertical distance falls to about 0.30 eV.", "The gap of these bands, 1.07 eV, is well under HSE06's, 2.70, so their edges may be other states than the real ones, or have other shapes.", "The remaining notes are on the crystal's structure and ground state.", "The magnetic order is undecided, since the lowest states are too close to rank with confidence.", "The gap depends on the order: in r²SCAN+rVV10 and on the same k-points, another state, with a net moment of 2.0 μB per formula unit, has a gap that is 0.08 eV narrower."], "on_the_method": {"known_error": "We have no test on magnets or on bands as narrow as its electrons' and holes', whose masses depend strongly on the functional, and whose real carriers often hop as small polarons."}}, "run_times": {"this_property": ["r²SCAN+rVV10 single point with band energies, 4 runs (16 atoms, 108 k-points, spin-polarised): from 40 s (bands at 82 k-points) to 3.1 min (bands at 320 k-points) on 16 vCPUs, summing to 7.8 min.", "BoltzTraP2, band interpolation and Boltzmann transport (16 atoms, 12 bands, 76 irreducible k-points): 4 s on 4 vCPUs (Intel Xeon).", "Together these used 2.1 vCPU-hours."]}}